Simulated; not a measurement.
{"formula": "Ba2Cd2Sb3", "space_group": "C2/m", "property": "surface energy and band edges", "of": {"face": "(0 0 1)", "terminations": ["Sb, with Cd at 1.22 Å and Ba at 1.51 Å beneath it as cut", "Sb, with Ba at 0.74 Å beneath it as cut"]}, "method": {"name": "r²SCAN+rVV10 on a slab", "program": "dft"}, "notes": ["The slab's two sides differ, so its energy and stress are their means, and any pair of numbers is in the order of the terminations.", "The slab is bare and stoichiometric. A learned potential (PET-OMat) chose its cut.", "The values leave out spin–orbit coupling."], "caution": "Some of these results are doubtful; see the notes after them.", "values": {"mean_surface_energy_J_per_m2": null, "ionisation_energy_eV": null, "electron_affinity_eV": null}, "structure": {"cell": {"a": 18.131, "b": 4.846, "c": 13.45, "beta": 126.84}, "sites": [["Ba", "4i", 0.1018, 0, 0.4439], ["Ba", "4i", 0.2359, 0, 0.8372], ["Cd", "4i", 0.0908, 0, 0.1529], ["Cd", "4i", 0.4581, 0, 0.1897], ["Sb", "4i", 0.1126, 0, 0.9572], ["Sb", "4i", 0.3454, 0, 0.6971], ["Sb", "4i", 0.4193, 0, 0.375]], "relaxed_in": "r²SCAN+rVV10", "starting_structure": "a measured one from the Crystallography Open Database", "slab": {"atoms": 28, "thickness_A": 21.5, "surface_cell": {"a": 4.85, "b": 9.38, "gamma": 105.0}}}, "ground_state": {"method": "r²SCAN+rVV10", "program": "dft", "energy_above_hull_meV_per_atom": 0, "magnetic_order": "none"}, "notes_on_the_results": {"notes": ["As cut, the slab has an electric field inside, from a polar cut or from charge that passes between its sides, and it wasn't relaxed. Another termination of this face needn't have one. Such a field tilts a slab's levels, and makes its energy depend on its thickness. So its figures are unreliable, and none is given as a value.", "The cut breaks 11.4 Ba–Sb (3.51 to 3.61 Å) and 2.3 Cd–Sb (2.97 Å) bonds per nm², besides 6.8 Ba–Cd (3.70 to 3.80 Å) contacts, for the two new faces together.", "The remaining notes are on the crystal's structure and ground state.", "In r²SCAN+rVV10, a gap as narrow as this crystal's is often half the real one, or less."], "on_the_method": {"known_error": "None applies, since it gives no value."}}, "run_times": {"this_property": ["The learned potential PET-OMat, first guess at the structure, which DFT may not use (14 atoms): 9 s on 4 vCPUs (AMD EPYC).", "The learned potential PET-OMat, screening and relaxations of candidate slabs, 3 runs (at most 128 atoms): from 42 s (1 face) to 12 min (17 faces) on 16 vCPUs (AMD EPYC), summing to 14 min.", "r²SCAN+rVV10 relaxation in a fixed cell, 7 runs (cell with vacuum): from 22 s (14 atoms, 15 k-points, 5 steps) to 5.0 min (112 atoms, 4 k-points, 6 steps) on 16 vCPUs, summing to 12 min.", "r²SCAN+rVV10 single point, 15 runs: from 11 s (14 atoms, 72 k-points) to 3.0 min (28 atoms, 72 k-points, cell with vacuum) on 16 vCPUs, summing to 15 min.", "r²SCAN+rVV10 single point with band energies, 2 runs (bands at 14 k-points, cell with vacuum): 5.2 min (70 atoms, 9 k-points) and 6.7 min (112 atoms, 6 k-points) on 16 vCPUs.", "r²SCAN+rVV10 single point with band energies, 2 runs (14 atoms, bands at 1 k-point): 25 s (36 k-points) and 30 s (48 k-points) on 4 vCPUs (Intel Xeon).", "HSE06 single point with band energies (14 atoms, 36 k-points, bands at 4 k-points): 77 s on 32 vCPUs (Intel Xeon).", "HSE06 single point with band energies, 2 runs (14 atoms, 36 k-points): 51 s (bands at 10 k-points) and 59 s (bands at 11 k-points) on 32 vCPUs (AMD EPYC).", "HSE06 single point, 3 runs (cell with vacuum): from 51 s (14 atoms, 15 k-points) to 10 min (70 atoms, 4 k-points) on 16 vCPUs (Intel Xeon), summing to 14 min.", "Together these used 20 vCPU-hours.", "These runs were for 4 cuts of its faces together."]}}